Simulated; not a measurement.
{"formula": "La5Ni6In11", "space_group": "Cmmm", "property": "phonon spectrum", "method": {"name": "harmonic phonons by finite displacements in r²SCAN", "program": "The DFT code for the forces and phonopy 4.13 for the interpolation, with our own scripts for the force constants and sums", "known_error": "In our tests on crystals that r²SCAN makes metals without moments, the entropy at 298 K was typically 2% from the measured one and at worst 13% too low (13 crystals), the highest optical frequency at Γ, without any longitudinal shift, typically 4% and at worst 14% (14), and the zone's boundary wasn't tested."}, "notes": ["The force constants are from frozen waves at 9 distinct wavevectors, on a superlattice that is at least 17 Å across.", "The k-mesh stands for a supercell 42 Å across, and not the 48 or more that we aim at in a metal, to keep within our limits on one calculation's memory and time.", "The electrons are smeared by 0.15 eV, which weakens any anomaly that comes from the Fermi surface.", "The sums over the modes are given whether or not the crystal survives to each temperature, and leave out anharmonicity, thermal expansion and the electrons' part.", "The k-points can move a metal's low modes far: in our tests a denser mesh raised one by half in one metal, and made a large imaginary one real in another.", "An instability that the Fermi surface causes between the calculated wavevectors could be missed, as could a weak one to a uniform strain.", "The Debye temperature is that of a Debye spectrum with the same mean frequency, and can lie far from the usual one, which rests on the sound waves.", "The dispersion's lines are in the reciprocal axes of the conventional cell, and run from Γ up to the wave that doubles the primitive cell. A point with * is interpolated, which is least sure for the lowest branches, and can make a real mode imaginary.", "Wavevectors q are in the reciprocal axes of the conventional cell."], "values": {"has_imaginary_modes": false, "highest_frequency_cm-1": 218, "optical_frequencies_at_gamma_cm-1": [51, 54, 58, 61, 62, 62, 64, 65, 70, 72, 74, 76, 80, 82, 84, 86, 86, 92, 94, 94, 96, 98, 99, 101, 107, 108, 111, 111, 114, 114, 116, 117, 118, 119, 119, 121, 125, 125, 126, 131, 132, 134, 135, 138, 140, 145, 145, 146, 148, 150, 154, 156, 159, 160, 162, 163, 171, 174, 176, 181, 212, 213, 218], "frequencies_at_zone_boundary_cm-1": {"q = (1/2, 1/2, 0)": [32, 33, 35, 38, 55, 55, 60, 60, 63, 65, 70, 71, 72, 75, 75, 79, 80, 84, 84, 84, 92, 92, 97, 99, 99, 99, 101, 104, 104, 106, 106, 110, 111, 117, 118, 119, 119, 121, 122, 124, 124, 126, 128, 132, 133, 138, 138, 142, 146, 146, 148, 154, 155, 156, 157, 158, 158, 160, 162, 169, 173, 175, 182, 211, 213, 218], "q = (1, 0, 0)": [42, 42, 44, 44, 45, 48, 51, 56, 66, 69, 72, 74, 77, 78, 79, 81, 82, 88, 88, 89, 90, 91, 92, 96, 96, 98, 100, 101, 101, 102, 106, 108, 110, 111, 112, 115, 115, 120, 122, 124, 125, 125, 128, 132, 139, 141, 142, 143, 146, 147, 149, 153, 154, 156, 157, 157, 159, 162, 164, 168, 173, 176, 180, 211, 214, 218], "q = (1, 0, 1/2)": [54, 57, 59, 62, 64, 66, 67, 69, 73, 76, 76, 78, 79, 81, 82, 82, 82, 84, 85, 86, 87, 90, 91, 96, 99, 102, 102, 104, 106, 113, 114, 116, 116, 117, 118, 119, 121, 123, 126, 129, 132, 135, 136, 137, 137, 139, 139, 140, 140, 145, 152, 152, 154, 154, 156, 158, 163, 166, 167, 167, 168, 174, 198, 208, 209, 214], "q = (0, 0, 1/2)": [55, 58, 62, 62, 65, 66, 68, 70, 72, 73, 73, 75, 75, 78, 80, 80, 84, 86, 87, 88, 94, 96, 96, 97, 98, 99, 100, 104, 105, 110, 110, 112, 112, 113, 114, 117, 125, 127, 131, 131, 132, 133, 136, 136, 141, 142, 142, 142, 142, 142, 148, 150, 153, 155, 156, 162, 165, 165, 166, 167, 167, 173, 199, 208, 209, 214], "q = (1/2, 1/2, 1/2)": [57, 58, 59, 65, 66, 67, 68, 69, 70, 70, 72, 77, 78, 78, 80, 82, 83, 85, 85, 87, 89, 92, 95, 95, 101, 104, 104, 106, 107, 107, 107, 109, 113, 119, 122, 124, 125, 125, 126, 126, 133, 133, 133, 134, 138, 138, 141, 141, 145, 146, 150, 152, 153, 154, 157, 163, 164, 165, 165, 166, 167, 174, 199, 208, 209, 214]}, "dispersion_cm-1": {"(ζ, 0, 0)": {"ζ = 0": [0, 0, 0, 51, 54, 58, 61, 62, 62, 64, 65, 70, 72, 74, 76, 80, 82, 84, 86, 86, 92, 93, 95, 96, 98, 99, 101, 107, 108, 111, 111, 114, 114, 117, 117, 118, 119, 119, 121, 125, 125, 126, 131, 132, 134, 135, 138, 140, 145, 145, 146, 148, 150, 154, 156, 159, 160, 162, 163, 171, 174, 176, 181, 212, 213, 218], "ζ = 1/2*": [24, 25, 44, 48, 50, 51, 51, 59, 63, 68, 70, 71, 73, 79, 79, 80, 80, 83, 86, 87, 90, 93, 96, 96, 97, 98, 102, 102, 105, 107, 107, 109, 113, 113, 116, 119, 119, 119, 123, 124, 125, 128, 128, 130, 136, 139, 141, 143, 145, 146, 149, 152, 154, 154, 155, 158, 159, 160, 163, 170, 173, 175, 182, 211, 214, 218], "ζ = 1": [42, 42, 44, 44, 45, 48, 51, 56, 66, 69, 72, 74, 77, 78, 79, 81, 82, 88, 88, 89, 90, 91, 92, 96, 96, 98, 100, 101, 101, 102, 106, 108, 110, 111, 112, 115, 115, 120, 122, 124, 125, 125, 128, 132, 139, 141, 142, 143, 146, 147, 149, 153, 154, 156, 157, 157, 159, 162, 164, 168, 173, 176, 180, 211, 214, 218]}, "(0, ζ, 0)": {"ζ = 0": [0, 0, 0, 51, 54, 58, 61, 62, 62, 64, 65, 70, 72, 74, 76, 80, 82, 84, 86, 86, 92, 93, 95, 96, 98, 99, 101, 107, 108, 111, 111, 114, 114, 117, 117, 118, 119, 119, 121, 125, 125, 126, 131, 132, 134, 135, 138, 140, 145, 145, 146, 148, 150, 154, 156, 159, 160, 162, 163, 171, 174, 176, 181, 212, 213, 218], "ζ = 1/2*": [25, 26, 44, 47, 49, 52, 54, 57, 65, 65, 69, 69, 74, 76, 82, 82, 83, 87, 87, 89, 92, 93, 93, 94, 95, 98, 101, 104, 104, 106, 109, 111, 112, 112, 113, 119, 120, 121, 122, 124, 125, 127, 128, 133, 134, 138, 140, 143, 144, 146, 149, 149, 154, 157, 157, 158, 159, 162, 163, 168, 174, 176, 181, 212, 213, 218], "ζ = 1": [42, 42, 44, 44, 45, 48, 51, 56, 66, 69, 72, 74, 77, 78, 79, 81, 82, 88, 88, 89, 90, 91, 92, 96, 96, 98, 100, 101, 101, 102, 106, 108, 110, 111, 112, 115, 115, 120, 122, 124, 125, 125, 128, 132, 139, 141, 142, 143, 146, 147, 149, 153, 154, 156, 157, 157, 159, 162, 164, 168, 173, 176, 180, 211, 214, 218]}, "(0, 0, ζ)": {"ζ = 0": [0, 0, 0, 51, 54, 58, 61, 62, 62, 64, 65, 70, 72, 74, 76, 80, 82, 84, 86, 86, 92, 93, 95, 96, 98, 99, 101, 107, 108, 111, 111, 114, 114, 117, 117, 118, 119, 119, 121, 125, 125, 126, 131, 132, 134, 135, 138, 140, 145, 145, 146, 148, 150, 154, 156, 159, 160, 162, 163, 171, 174, 176, 181, 212, 213, 218], "ζ = 1/4": [42, 42, 56, 60, 60, 61, 64, 66, 67, 67, 70, 74, 75, 77, 83, 83, 84, 85, 88, 89, 93, 94, 94, 95, 97, 97, 102, 103, 107, 108, 109, 112, 113, 115, 116, 117, 123, 126, 127, 129, 130, 131, 132, 134, 134, 135, 136, 138, 143, 146, 147, 148, 149, 154, 158, 160, 162, 164, 166, 169, 174, 174, 186, 210, 213, 217], "ζ = 1/2": [55, 58, 62, 62, 65, 66, 68, 70, 72, 73, 73, 75, 75, 78, 80, 80, 84, 86, 87, 88, 94, 96, 96, 97, 98, 99, 100, 104, 105, 110, 110, 112, 112, 113, 114, 117, 125, 127, 131, 131, 132, 133, 136, 136, 141, 142, 142, 142, 142, 142, 148, 150, 153, 155, 156, 162, 165, 165, 166, 167, 167, 173, 199, 208, 209, 214]}}, "density_of_states": {"bin_width_cm-1": 20, "percent_of_modes": [0, 1, 6, 14, 17, 16, 16, 13, 10, 1, 5]}, "mean_frequency_cm-1": 116, "mean_frequency_by_element_cm-1": {"La": 100, "Ni": 140, "In": 111}, "debye_temperature_of_the_mean_frequency_K": 223, "widest_gap_cm-1": 9, "branch_groups": [{"branches": 63, "range_cm-1": [0, 199], "kinetic_energy_percent": {"In": 51, "Ni": 25, "La": 24}}, {"branches": 3, "range_cm-1": [208, 218], "kinetic_energy_percent": {"Ni": 78, "In": 22}}], "zero_point_energy_meV_per_atom": 21.6, "vibrational_free_energy_meV_per_atom": {"50 K": 21, "100 K": 15, "200 K": -11, "298 K": -49, "600 K": -209, "1000 K": -480}, "vibrational_entropy_J_per_K_mol_atoms": {"50 K": 5.9, "100 K": 16.8, "200 K": 32.0, "298 K": 41.5, "600 K": 58.7, "1000 K": 71.4}, "isochoric_heat_capacity_J_per_K_mol_atoms": {"50 K": 11.4, "100 K": 19.6, "200 K": 23.4, "298 K": 24.2, "600 K": 24.8, "1000 K": 24.9}, "isochoric_specific_heat_at_298_K_J_per_g_K": 0.231, "mean_on_site_force_constant_N_per_m": {"La": 90, "Ni": 74, "In": 93}, "rms_displacement_along_one_axis_at_298_K_Å": {"La": 0.091, "Ni": 0.1, "In": 0.092}, "rms_displacement_along_one_axis_at_0_K_Å": {"La": 0.037, "Ni": 0.048, "In": 0.039}, "rms_displacement_by_axis_at_298_K_Å": {"La": {"a": 0.087, "b": 0.093, "c": 0.094}, "Ni": {"a": 0.104, "b": 0.099, "c": 0.099}, "In": {"a": 0.092, "b": 0.09, "c": 0.093}}}, "structure": {"cell": {"a": 14.73, "b": 14.703, "c": 4.462}, "sites": [["La", "2a", 0, 0, 0], ["La", "8q", 0.174, 0.362, 0.5], ["Ni", "4g", 0.4094, 0, 0], ["Ni", "8q", 0.1406, 0.0832, 0.5], ["In", "2c", 0.5, 0, 0.5], ["In", "4g", 0.2258, 0, 0], ["In", "4i", 0, 0.3376, 0], ["In", "4j", 0, 0.192, 0.5], ["In", "8p", 0.1538, 0.1901, 0]], "relaxed_in": "r²SCAN", "starting_structure": "a calculated one from the Materials Project"}, "ground_state": {"method": "r²SCAN", "program": "dft", "energy_above_hull_meV_per_atom": 0, "magnetic_order": "none"}, "notes_on_the_results": {"notes": ["The zone's boundary is listed only where a wave doubles the cell. The softest mode there has 55% of its kinetic energy on In, 34% on La and 11% on Ni."]}, "run_times": {"this_property": ["r²SCAN single point, 134 runs: from 32 s (22 atoms, 128 k-points) to 23 min (88 atoms, 32 k-points) on 16 vCPUs, summing to 8.3 h.", "phonopy, phonon spectrum and thermal properties from given force constants (22 atoms): 3 s on 4 vCPUs (AMD EPYC).", "phonopy, phonon density of states from given force constants (22 atoms): 3 s on 4 vCPUs (AMD EPYC).", "phonopy, phonon dispersion from given force constants (22 atoms): 2 s on 4 vCPUs (AMD EPYC).", "Together these used 133 vCPU-hours."]}}